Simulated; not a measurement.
{"formula": "La5Se5S", "space_group": "C2/m", "property": "orbital make-up of the electronic states", "method": {"name": "r²SCAN+rVV10, with Löwdin's projections of the states", "program": "our DFT code", "known_error": "In our tests on 61 crystals, our DFT code and VASP agreed within 0.05 eV on a centre and 1 point on a share nine times in ten, but another choice of orbitals often changes a share by 10 to 60% of itself, and typically moves a centre by 0.1 eV, or by 0.3 for an early metal's d and 0.7 for a metal's p."}, "notes": ["Our DFT code projects the states on free atoms' orbitals, made orthogonal by Löwdin's method, and our own script averages over energy, so counts and shares are approximate.", "A shell's centre is the mean energy of the middle 80% of its filled states, over all its element's atoms, and its marks are the means around their 10% and 90% points. Its count includes its share of the bonds, so a formally empty shell has one too.", "Energies are from the Fermi level, and states are counted down to −12 eV, or −17 for La 5d, Se 4p and S 3p. A shell may have gaps between its marks, so its centre is a mean and needn't be a level. Weight in a distant band can pull a mark far out, and the centre too.", "Densities of states are of both spins, and are converged to about 5%, except beside narrow peaks and in dips. Those at the Fermi level are averaged over about 0.1 eV, so beside a steep edge they take in its tail.", "The rest of the states lies in shells that aren't named, such as most elements' outer s, or in no orbital, as between the atoms. Most metals' empty p shells aren't projected on, so their neighbours' counts and shares take in part of that weight.", "The d shell of La is wide enough to take in part of the neighbours' states, so its weight in the filled states and at the Fermi level can be too high.", "The f shell of La is empty in the free atom, so its count is mixed in from other states, and its weight in the filled states and at the Fermi level depends much on the projection.", "These states are calculated without spin–orbit coupling, which would split Se 4p."], "values": {"filled_shells": {"La 5d": {"electrons_per_atom": 2.0, "centre_eV": null, "lower_mark_eV": null, "upper_mark_eV": -0.3}, "La 4f": {"electrons_per_atom": 0.2, "centre_eV": -2.74, "lower_mark_eV": -4.4, "upper_mark_eV": -0.2}, "Se 4p": {"electrons_per_atom": 4.5, "centre_eV": -3.74, "lower_mark_eV": -4.7, "upper_mark_eV": -2.8}, "S 3p": {"electrons_per_atom": 4.5, "centre_eV": -4.68, "lower_mark_eV": -5.2, "upper_mark_eV": -3.9}}, "states_at_the_fermi_level_per_eV_per_atom": 0.38, "mean_states_per_eV_per_atom_in_ranges_from_the_fermi_level": {"−1.5 to 0 eV": 0.18, "−0.3 to 0 eV": 0.38, "0 to 0.3 eV": 0.38, "0 to 1.5 eV": 0.91}, "shares_at_the_fermi_level_percent": {"La 5d": 75, "La 4f": 14, "Se 4p": 6, "S 3p": 1, "the rest": 4}, "states_at_the_fermi_level_per_eV_per_atom_of_its_element": {"La 5d": 0.62, "La 4f": 0.11, "Se 4p": 0.047, "S 3p": 0.034}}, "structure": {"cell": {"a": 13.545, "b": 6.009, "c": 8.491, "beta": 108.33}, "sites": [["La", "2a", 0, 0, 0], ["La", "4i", 0.3384, 0, 0.6695], ["La", "4i", 0.3424, 0, 0.1699], ["Se", "2d", 0, 0.5, 0.5], ["Se", "4i", 0.1689, 0, 0.8355], ["Se", "4i", 0.1698, 0, 0.3331], ["S", "2b", 0, 0.5, 0]], "relaxed_in": "r²SCAN+rVV10", "starting_structure": "a calculated one from the Alexandria database"}, "ground_state": {"method": "r²SCAN+rVV10", "program": "our DFT code", "energy_above_hull_meV_per_atom": 45, "magnetic_order": "none"}, "notes_on_the_results": {"notes": ["Part of La 5d lies far down, among the s bands, which pull its lower mark down to −10.0 eV, and can pull its centre too, which comes out at −3.57 eV, so neither is given as a value.", "Within 1.5 eV of the Fermi level the density of states, per eV and atom and averaged over about 0.1 eV, is highest (3.38) at the upper end of that range. Unaveraged, it is under 0.002, as in a gap or a very light band, from about −2.32 to −1.12 eV."]}, "run_times": {"this_property": ["Our DFT code, r²SCAN+rVV10 single point with density of states (11 atoms, 245 k-points, 1,152-point k-mesh for the density of states): 68 s on 16 vCPUs (AMD EPYC)."]}}